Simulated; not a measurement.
{"formula": "Na3Ag2Sn4", "space_group": "C2/m", "property": "Bader charges", "method": {"name": "r²SCAN, with Bader's analysis of the density", "program": "our DFT code", "known_error": "In our tests on over 100 crystals, our DFT code's and VASP's mean charges of an element differed by 0.01 e in the median, and by about 0.3 e at most, in perchlorates, where our DFT code's match a calculation with all the electrons."}, "notes": ["Sites are numbered by element in the order of the structure's list, and are given only where an element's atoms differ by 0.05 e or more.", "A Bader charge is not an oxidation state: in a salt it's usually smaller, and in an alloy it also counts how the atoms share the space.", "Our own script averages the atoms' charges, and gives any maximum of the density on a bond between two like atoms of a non-metal or metalloid to those atoms.", "Electrons between the atoms, as in an electride, count as an atom's unless the density has a maximum there.", "The values leave out spin–orbit coupling."], "structure": {"cell": {"a": 11.172, "b": 4.762, "c": 9.368, "beta": 114.63}, "sites": [["Na", "2a", 0, 0, 0], ["Na", "4i", 0.3188, 0, 0.3744], ["Ag", "4i", 0.4098, 0, 0.7385], ["Sn", "4i", 0.0165, 0, 0.3533], ["Sn", "4i", 0.2535, 0, 0.9048]], "relaxed_in": "r²SCAN", "starting_structure": "a calculated one from the Alexandria database"}, "values": {"mean_charges_e": {"Na": 0.83, "Ag": -0.5, "Sn": -0.37}, "charges_of_unlike_sites_e": {"Sn1": -0.43, "Sn2": -0.31}, "mean_basin_volumes_Å3": {"Na": 9.8, "Ag": 29.8, "Sn": 34.4}}, "ground_state": {"method": "r²SCAN", "program": "our DFT code", "energy_above_hull_meV_per_atom": 4, "magnetic_order": "none"}, "run_times": {"this_property": ["Our DFT code, r²SCAN single point with Bader charges (9 atoms, 480 k-points): 21 s on 16 vCPUs (Intel Xeon)."]}}